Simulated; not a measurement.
{"formula": "WMnAs2", "space_group": "Pmn2_1", "property": "Bader charges", "method": {"name": "r²SCAN, with Bader's analysis of the density", "program": "our DFT code", "known_error": "In our tests on over 100 crystals, our DFT code's and VASP's mean charges of an element differed by 0.01 e in the median, and by about 0.3 e at most, in perchlorates, where our DFT code's match a calculation with all the electrons."}, "notes": ["A Bader charge is not an oxidation state: in a salt it's usually smaller, and in an alloy it also counts how the atoms share the space.", "Our own script averages the atoms' charges, and gives any maximum of the density on a bond between two like atoms of a non-metal or metalloid to those atoms.", "Electrons between the atoms, as in an electride, count as an atom's unless the density has a maximum there.", "The values leave out spin–orbit coupling.", "The remaining notes are on the crystal's structure and ground state.", "r²SCAN can give a metal moments that are too large, or that the real one lacks, and can choose the wrong order."], "structure": {"cell": {"a": 3.401, "b": 5.956, "c": 6.367}, "sites": [["W", "2a", 0, 0.2474, 0], ["Mn", "2a", 0, 0.747, 0.1195], ["As", "2a", 0, 0.0517, 0.3842], ["As", "2a", 0, 0.5498, 0.7332]], "relaxed_in": "r²SCAN", "starting_structure": "a calculated one from the Open Quantum Materials Database"}, "values": {"mean_charges_e": {"W": 0.74, "Mn": 0.8, "As": -0.77}, "mean_basin_volumes_Å3": {"W": 15.8, "Mn": 10.9, "As": 18.9}}, "ground_state": {"method": "r²SCAN", "program": "our DFT code", "energy_above_hull_meV_per_atom": 83, "magnetic_order": "ferromagnetic"}, "run_times": {"this_property": ["Our DFT code, r²SCAN single point with Bader charges (8 atoms, 672 k-points, spin-polarised): 68 s on 16 vCPUs (AMD EPYC)."]}}